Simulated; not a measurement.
{"formula": "Zn2NF", "space_group": "Pna2_1", "property": "Seebeck coefficient against doping and temperature", "of": {"carriers": "holes"}, "method": {"name": "Boltzmann equation at a constant relaxation time, on r²SCAN's bands with spin–orbit coupling", "program": "The DFT code and BoltzTraP2 26.3.1", "known_error": "In our only tests with gaps over 1 eV in r²SCAN, on three oxides and TiCoSb, whose gaps reach 2.2 eV, it fell short of all 14 measured coefficients, typically by a third."}, "notes": ["BoltzTraP2 interpolated the bands from 142 k-points that symmetry leaves distinct, and misses further points near the edges by about 1 meV.", "Each mass is that of one parabolic band with as many holes and the same conductivity or Seebeck coefficient.", "The values without an axis are for grains of all orientations side by side.", "While one sign of carrier conducts, the coefficient depends on how the relaxation time changes with energy, and not on its length. The second set of values has scattering in proportion to the density of states, which in doped crystals missed measurements by more, nearly always falling short, and sometimes had the wrong sign.", "Doping only moves the Fermi level in the static crystal's bands, which is crude at 10²¹ per cm³. Phonon drag and polarons are left out, and whether the crystal can be so doped or so heated isn't calculated.", "The remaining notes are on the crystal's structure and ground state.", "The gap in r²SCAN is typically 20 to 30% too narrow, by our tests."], "caution": "Some of these results are doubtful; see the notes after them.", "structure": {"cell": {"a": 5.866, "b": 7.356, "c": 6.004}, "sites": [["Zn", "4a", 0.0285, 0.0037, 0], ["Zn", "4a", 0.0877, 0.6522, 0.2461], ["N", "4a", 0.0846, 0.1242, 0.7369], ["F", "4a", 0.0782, 0.5373, 0.5702]], "relaxed_in": "r²SCAN", "starting_structure": "a guess, made by putting other elements into another crystal's structure, and relaxing or resizing it with learned potentials"}, "values": {"net_doping_per_cm3": [1e+18, 1e+19, 1e+20, 1e+21], "seebeck_coefficient_microvolt_per_K": {"300 K": [726, 527, 329, 137], "600 K": [790, 592, 394, 196], "900 K": [820, 621, 423, 223]}, "seebeck_coefficient_with_scattering_by_density_of_states_microvolt_per_K": {"300 K": [702, 503, 306, 115], "600 K": [773, 575, 377, 184], "900 K": [808, 610, 412, 214]}, "seebeck_coefficient_by_axis_microvolt_per_K": {"a": {"300 K": [734, 535, 337, 147], "600 K": [802, 603, 405, 206], "900 K": [827, 628, 430, 229]}, "b": {"300 K": [715, 516, 317, 116], "600 K": [763, 565, 366, 166], "900 K": [791, 592, 394, 194]}, "c": {"300 K": [702, 504, 306, 108], "600 K": [754, 556, 357, 159], "900 K": [802, 604, 406, 214]}}, "conductivity_over_relaxation_time_1e18_per_ohm_m_s": {"300 K": [0.0071, 0.071, 0.72, 7.8], "600 K": [0.0077, 0.077, 0.77, 7.9], "900 K": [0.0077, 0.077, 0.77, 7.7]}, "conductivity_over_relaxation_time_by_axis_1e18_per_ohm_m_s": {"a": {"300 K": [0.014, 0.14, 1.5, 17], "600 K": [0.017, 0.17, 1.7, 18], "900 K": [0.018, 0.18, 1.8, 18]}, "b": {"300 K": [0.0035, 0.035, 0.36, 3.6], "600 K": [0.0033, 0.033, 0.32, 3.1], "900 K": [0.0028, 0.028, 0.28, 2.7]}, "c": {"300 K": [0.0034, 0.034, 0.34, 3.2], "600 K": [0.0029, 0.029, 0.28, 2.6], "900 K": [0.0025, 0.025, 0.25, 2.3]}}, "fermi_level_below_the_valence_band_top_eV": {"300 K": [-0.16, -0.1, -0.04, 0.05], "600 K": [-0.36, -0.24, -0.12, 0.02], "900 K": [-0.57, -0.39, -0.21, -0.02]}, "conductivity_mass_in_electron_masses": {"300 K": [4.0, 4.0, 3.9, 3.6], "600 K": [3.7, 3.7, 3.6, 3.6], "900 K": [3.7, 3.7, 3.7, 3.7]}, "seebeck_mass_in_electron_masses": {"300 K": [6.0, 6.0, 6.0, 5.4], "600 K": [5.0, 5.0, 4.9, 4.6], "900 K": [4.2, 4.2, 4.1, 3.9]}, "highest_power_factor_over_relaxation_time_1e10_W_per_m_K2_s": {"300 K": 15, "600 K": 30, "900 K": 38}, "doping_at_that_power_factor_per_cm3": {"300 K": 9e+20, "600 K": 1e+21, "900 K": 1e+21}, "seebeck_coefficient_at_that_power_factor_microvolt_per_K": {"300 K": 146, "600 K": 196, "900 K": 223}, "gap_of_these_bands_eV": 2.03}, "ground_state": {"method": "r²SCAN", "program": "dft", "energy_above_hull_meV_per_atom": 8, "magnetic_order": "none"}, "notes_on_the_results": {"notes": ["The bands have a gap of 2.03 eV, against a gap of 2.03 eV without spin–orbit coupling.", "Within 0.3 eV of their top, the valence bands have maxima at Γ (one valley) and at the zone-boundary point k = (0, 0.5, 0) (one valley, in one spin–orbit branch, 0.08 eV lower). Here k is in the reciprocal axes of the conventional cell. Valleys with a barrier of under 15 meV between them count as one. Where the coupling parts the spins, a valley that is named for a point may lie beside it.", "The highest power factor is sought among the dopings of 10¹⁷ to 10²¹ per cm³ that give the coefficient the carriers' own sign, and leave the Fermi level within 0.5 eV of the gap. At 600 and 900 K it is still rising at one of those limits.", "The remaining notes are on the crystal's structure and ground state.", "The crystal lies 8 meV per atom above another structure of this formula, one from our own calculations in space group Pbam."]}, "run_times": {"this_property": ["r²SCAN+SOC single point with band energies, 3 runs (16 atoms, 36 k-points): from 17 s (bands at 25 k-points) to 51 s (bands at 105 k-points) on 16 vCPUs (AMD EPYC), summing to 88 s.", "BoltzTraP2, band interpolation and Boltzmann transport (16 atoms, 14 bands, 142 irreducible k-points): 5 s on 4 vCPUs (AMD EPYC).", "BoltzTraP2, band interpolation and search for valleys (16 atoms, 14 bands, 142 irreducible k-points): 3 s on 4 vCPUs (AMD EPYC).", "Together these used 24 vCPU-minutes."]}}